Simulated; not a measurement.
{"formula": "CaY3Fe", "space_group": "Pm-3m", "property": "Bader charges", "method": {"name": "r²SCAN, with Bader's analysis of the density", "program": "our DFT code", "known_error": "In our tests on over 100 crystals, our DFT code's and VASP's mean charges of an element differed by 0.01 e in the median, and by about 0.3 e at most, in perchlorates, where our DFT code's match a calculation with all the electrons."}, "notes": ["A Bader charge is not an oxidation state: in a salt it's usually smaller, and in an alloy it also counts how the atoms share the space.", "Our own script averages the atoms' charges, and gives any maximum of the density on a bond between two like atoms of a non-metal or metalloid to those atoms.", "Electrons between the atoms, as in an electride, count as an atom's unless the density has a maximum there.", "The remaining notes are on the crystal's structure and ground state.", "r²SCAN puts the magnetic metals Cr, Fe and Co too low in energy beside many of their compounds, so one that has been made can seem unstable, most of all where that element is among its competing phases.", "r²SCAN can give a metal moments that are too large, or that the real one lacks, and can choose the wrong order."], "values": {"mean_charges_e": {"Ca": 1.09, "Y": 0.8, "Fe": -3.47}, "mean_basin_volumes_Å3": {"Ca": 20.7, "Y": 29.1, "Fe": 49.7}}, "structure": {"cell": {"a": 5.403}, "sites": [["Ca", "1a", 0, 0, 0], ["Y", "3c", 0, 0.5, 0.5], ["Fe", "1b", 0.5, 0.5, 0.5]], "relaxed_in": "r²SCAN", "starting_structure": "a calculated one from the Alexandria database"}, "ground_state": {"method": "r²SCAN", "program": "our DFT code", "energy_above_hull_meV_per_atom": 169, "magnetic_order": "ferrimagnetic"}, "run_times": {"this_property": ["Our DFT code, r²SCAN single point with Bader charges (5 atoms, 1,024 k-points, spin-polarised): 54 s on 4 vCPUs (Intel Xeon)."]}}